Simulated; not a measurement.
{"formula": "Ba3In2O5Cl2", "space_group": "I4/mmm", "property": "electric field gradients and quadrupole couplings", "method": {"name": "r²SCAN", "program": "dft", "known_error": "In our tests on 74 crystals, 83 quadrupole couplings of various elements lay typically 10% from the measured ones, and within 25% four times in five, though small ones can be far off."}, "notes": ["The gradients are for atoms at rest. Vzz is the tensor's principal value of largest size. A coupling is the size of eQVzz/h, for the isotope's tabulated quadrupole moment Q (Stone, IAEA, INDC(NDS)-0833, 2021). A site's number counts its element's sites in the structure's order.", "Spin–orbit coupling is left out, which can move the gradients at and beside In. In our tests it moved some heavy elements' by next to nothing, and Bi's in Bi₂Se₃ by over half.", "The remaining notes are on the crystal's structure and ground state.", "The gap of an oxide of Zn, Cd, In or tetravalent Sn in r²SCAN is often half the real one."], "values": {"sites": {"Ba1": {"Vzz_1e21_V_per_m2": 2.73, "asymmetry": 0.0, "isotope": "137Ba", "quadrupole_coupling_size_MHz": 15.6, "highest_NQR_line_MHz": 7.79}, "Ba2": {"Vzz_1e21_V_per_m2": -1.45, "asymmetry": 0.0, "isotope": "137Ba", "quadrupole_coupling_size_MHz": 8.25, "highest_NQR_line_MHz": 4.13}, "In": {"Vzz_1e21_V_per_m2": 7.54, "asymmetry": 0.0, "isotope": "115In", "quadrupole_coupling_size_MHz": 141, "highest_NQR_line_MHz": 23.5}, "O1": {"Vzz_1e21_V_per_m2": 6.89, "asymmetry": 0.0, "isotope": "17O", "quadrupole_coupling_size_MHz": 4.26, "highest_NQR_line_MHz": 1.28}, "O2": {"Vzz_1e21_V_per_m2": 8.29, "asymmetry": 0.28, "isotope": "17O", "quadrupole_coupling_size_MHz": 5.13, "highest_NQR_line_MHz": 1.52}, "Cl": {"Vzz_1e21_V_per_m2": 1.96, "asymmetry": 0.0, "Vzz_axis": "along c (along its bonds to Ba and In)", "isotope": "35Cl", "quadrupole_coupling_size_MHz": 3.87, "highest_NQR_line_MHz": 1.93}}}, "structure": {"cell": {"a": 4.254, "c": 25.125}, "sites": [["Ba", "2a", 0, 0, 0], ["Ba", "4e", 0, 0, 0.1605], ["In", "4e", 0, 0, 0.4177], ["O", "2b", 0, 0, 0.5], ["O", "8g", 0, 0.5, 0.0933], ["Cl", "4e", 0, 0, 0.2952]], "relaxed_in": "r²SCAN", "starting_structure": "a measured one from the Crystallography Open Database"}, "ground_state": {"method": "r²SCAN", "program": "dft", "energy_above_hull_meV_per_atom": 0, "magnetic_order": "none"}, "notes_on_the_results": {"notes": ["By Löwdin's projections, Cl's p orbital along the axis of Vzz holds 1.80 electrons, and the two across it 1.82 each on average. These counts move charge from anions to cations, so they compare only between sites with like neighbours, and to about 0.03 electron. In our tests an imbalance of under 0.2 electron followed the gradient poorly."]}, "run_times": {"this_property": ["r²SCAN single point with electric field gradients (12 atoms, 243 k-points): 12 s on 4 vCPUs (AMD EPYC).", "r²SCAN single point (12 atoms, 243 k-points): 11 s on 4 vCPUs (AMD EPYC).", "Together these used 92 vCPU-seconds."]}}